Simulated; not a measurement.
{"material": "AlN with B on 8.33% of the cation sites, with the dopants filling whole columns along c, stress-free", "wanted": "its permittivity, stiffness and piezoelectric constants", "series": ["AlN with 4 B on cation sites, in a cell of 48 formula units, stress-free: the dopants' arrangement changes", "AlN with 4 X on cation sites, in a cell of 48 formula units, with the dopants filling whole columns along c, stress-free: the element X changes", "AlN with n B on cation sites, in a cell of 48 formula units, with the dopants filling whole columns along c, stress-free: the number n changes"], "method": "Plane-wave PAW DFT in our DFT code, at 0 K, in a neutral periodic cell of 48 formula units, Al44B4N48, with a smooth cutoff centred at 570 eV (510 in HSE06). Structures were searched with the learned potential PET-MAD, and relaxed on the forces of r²SCAN+rVV10. The cell's a and c are relaxed, and it keeps its hexagonal shape. Values in r²SCAN, PBEsol, LDA and HSE06 are each relaxed again in that functional, on its own lattice. Gaps are between the last filled and the first empty level on four k-points that include Γ, after a search for lower electronic states. Optical permittivities and Born charges are by perturbation theory, on k-points that our DFT code refines. The ions' harmonic response, the stiffness and the Berry phases are by finite differences on the k-point (¼, ¼, ¼), and in HSE06 on those four points.", "definitions": "Permittivities are relative and at fixed strain, stiffnesses are at fixed field, and piezoelectric constants are the proper ones. All are those of one domain, with no part from moving walls, hopping defects or a change of phase. Axis 3 is c, from a cation to the anion that it bonds along c, and the tensors are averaged about it. d33f = e33/C33 and e31f = e31 − e33·C13/C33 are a clamped film's, kt² = e33²/(e33² + ε₀·ε33·C33), and the sound speed is the longitudinal one at open circuit. The effective polar frequency is that at which one vibration with all the Born charges' strength would give the ions' part of the permittivity. The shifts are means along axis 3, for a field or a strain along it, and linearity is tested only there. Coordinations are Hoppe's effective ones.", "known_errors": ["Mean errors of r²SCAN+rVV10 against measurements at room temperature, with marks that were set beforehand: undoped wurtzites' stiffness, 5% on 15 values (mark 10%); undoped wurtzites' piezoelectric constants, 17% on 6 values (mark 20%); undoped wurtzites' static permittivity, 8% on 5 values (mark 15%); AlScN's stiffness, 5% on 14 values (mark 10%) and 8% on 6 changes with doping (mark 50%); AlScN's piezoelectric constants e, 10% on 11 values (mark 20%) and 22% on 2 changes with doping (mark 50%); AlScN's piezoelectric constants d, 13% on 7 values (mark 30%); d33 in wurtzite alloys other than AlScN, 57% on 4 values (mark 30%), which misses; their gain in d33, 37% on 6 changes with doping (mark 50%); AlN alloys' coupling, 36% on 7 values (mark 30%) and 65% on 2 changes with doping (mark 50%), which misses; AlN alloys' sound speed, 6% on 5 values (mark 7%) and 20% on 3 changes with doping (mark 50%); AlN alloys' static permittivity, 19% on 8 values (mark 20%); wurtzites' optical permittivity, 12% on 11 values (mark 10%) and 37% on 5 changes with doping (mark 50%), which misses.", "For AlN and its alloys alone, the sizes were off by these amounts: static permittivity −35 to +15% (9 values); constants e −13 to +24% (14 values); constants d −22 to +28% (9 values); coupling −4 to +94% (7 values); stiffness −16 to +14% (19 values); optical permittivity −6 to −3% (3 values).", "Most alloys' measured values are films' or resonators', and laboratories differ by up to about half, so that error may not all be the method's. Strained films, GaN's piezoelectric constants and hosts other than AlN, GaN and ZnO weren't checked against measurements.", "Against denser k-meshes, in three alloys, the semilocal permittivities, stiffnesses and e33 moved by 0.2% at most, and the shears' e by under 2%.", "In 8 polar cells VASP, along our DFT code's patterns of shifts, differed on average by 12.6% in the ions' part of ε33, 1.2% in e33 and 0.3% in C33.", "In 12 nitride alloys, the standard deviation between two or three quasi-random arrangements was 0 to 8% in e33, 1 to 12% in d33f and 0 to 5% in ε33."], "phases": {"wurtzite": {"static_permittivity_33": {"r²SCAN+rVV10": 9.43, "r²SCAN": 9.46, "PBEsol": 10.05, "LDA": 9.77, "HSE06": 9.38}, "static_permittivity_11": {"r²SCAN+rVV10": 8.12, "r²SCAN": 8.15, "PBEsol": 8.56, "LDA": 8.34, "HSE06": 8.03}, "optical_permittivity_33": {"r²SCAN+rVV10": 4.45, "r²SCAN": 4.43, "PBEsol": 4.84, "LDA": 4.73, "HSE06": 4.37}, "optical_permittivity_11": {"r²SCAN+rVV10": 4.26, "r²SCAN": 4.25, "PBEsol": 4.62, "LDA": 4.53, "HSE06": 4.2}, "e33_C_per_m2": {"r²SCAN+rVV10": 1.49, "r²SCAN": 1.44, "PBEsol": 1.6, "LDA": 1.66, "HSE06": 1.53}, "e31_C_per_m2": {"r²SCAN+rVV10": -0.55, "r²SCAN": -0.53, "PBEsol": -0.61, "LDA": -0.64, "HSE06": -0.57}, "e15_C_per_m2": {"r²SCAN+rVV10": -0.24, "r²SCAN": -0.22, "PBEsol": -0.29, "LDA": -0.31, "HSE06": -0.26}, "d33_pm_per_V": {"r²SCAN+rVV10": 4.9, "r²SCAN": 4.7, "PBEsol": 5.9, "LDA": 5.8, "HSE06": 5.1}, "d31_pm_per_V": {"r²SCAN+rVV10": -1.9, "r²SCAN": -1.9, "PBEsol": -2.4, "LDA": -2.4, "HSE06": -2.0}, "d15_pm_per_V": {"r²SCAN+rVV10": -1.8, "r²SCAN": -1.7, "PBEsol": -2.4, "LDA": -2.5, "HSE06": -2.0}, "d33f_pm_per_V": {"r²SCAN+rVV10": 3.78, "r²SCAN": 3.67, "PBEsol": 4.41, "LDA": 4.38, "HSE06": 3.92}, "e31f_C_per_m2": {"r²SCAN+rVV10": -0.98, "r²SCAN": -0.94, "PBEsol": -1.11, "LDA": -1.16, "HSE06": -1.03}, "thickness_coupling_kt2_percent": {"r²SCAN+rVV10": 6.3, "r²SCAN": 5.9, "PBEsol": 7.3, "LDA": 7.8, "HSE06": 6.7}, "C33_GPa": {"r²SCAN+rVV10": 393, "r²SCAN": 392, "PBEsol": 363, "LDA": 380, "HSE06": 391}, "C11_GPa": {"r²SCAN+rVV10": 425, "r²SCAN": 423, "PBEsol": 396, "LDA": 415, "HSE06": 425}, "C12_GPa": {"r²SCAN+rVV10": 145, "r²SCAN": 142, "PBEsol": 141, "LDA": 149, "HSE06": 146}, "C13_GPa": {"r²SCAN+rVV10": 113, "r²SCAN": 111, "PBEsol": 113, "LDA": 119, "HSE06": 116}, "C44_GPa": {"r²SCAN+rVV10": 130, "r²SCAN": 130, "PBEsol": 119, "LDA": 123, "HSE06": 130}, "sound_speed_along_c_km_per_s": {"r²SCAN+rVV10": 11.25, "r²SCAN": 11.24, "PBEsol": 10.92, "LDA": 11.07, "HSE06": 11.25}, "gap_eV": {"r²SCAN+rVV10": 5.0, "r²SCAN": 5.01, "PBEsol": 4.23, "LDA": 4.53, "HSE06": 5.75}, "lattice_constants_A": {"r²SCAN+rVV10": [3.063, 4.898], "r²SCAN": [3.066, 4.904], "PBEsol": [3.071, 4.905], "LDA": [3.047, 4.868], "HSE06": [3.062, 4.892]}, "what_explains_them_in_r²SCAN+rVV10": {"c_over_a": 1.599, "mean_u": 0.3819, "least_and_most_buckling_of_a_column_A": [0.53, 0.82], "volume_per_cation_site_A3": 19.89, "density_g_per_cm3": 3.309, "by_element": {"Al": {"coordination": 4.0, "bond_A": 1.884, "bader_charge_e": 2.5, "born_charge_11_33_e": [2.53, 2.71], "shift_against_N_pm_per_MV_per_cm": 0.21, "shift_against_N_pm_per_percent_of_strain": 0.96}, "B": {"coordination": 4.0, "bond_A": 1.648, "bader_charge_e": 2.21, "born_charge_11_33_e": [2.36, 2.31], "shift_against_N_pm_per_MV_per_cm": 0.18, "shift_against_N_pm_per_percent_of_strain": -0.05}, "N": {"coordination": 3.8, "bond_A": 1.849, "bader_charge_e": -2.48, "born_charge_11_33_e": [-2.52, -2.67]}}, "effective_polar_frequency_11_33_per_cm": [678, 630], "ions'_part_of_the_permittivity_33": {"linear": 4.99, "between fields of ±1 MV/cm": 4.99}, "with_the_ions_clamped": {"e33_C_per_m2": -0.43, "C33_GPa": 492}, "ions'_part_of_e33_C_per_m2": {"linear": 1.91, "between strains of ±0.5%": 1.92}}}}, "changes": {"from": "AlN with B on 8.33% of the cation sites, stress-free", "the wurtzite phase's static permittivity along c": {"r²SCAN+rVV10": -0.18, "r²SCAN": -0.19, "PBEsol": -0.13, "LDA": -0.12, "HSE06": -0.14, "methods_agree_on_the_sign": "yes"}, "the wurtzite phase's e33, in C/m²": {"r²SCAN+rVV10": 0.1, "r²SCAN": 0.11, "PBEsol": 0.09, "LDA": 0.08, "HSE06": 0.09, "methods_agree_on_the_sign": "yes"}, "the wurtzite phase's d33 with its plane clamped, in pm/V": {"r²SCAN+rVV10": 0.27, "r²SCAN": 0.29, "PBEsol": 0.29, "LDA": 0.28, "HSE06": 0.26, "methods_agree_on_the_sign": "yes"}, "the wurtzite phase's thickness coupling kt², in %": {"r²SCAN+rVV10": 0.9, "r²SCAN": 0.9, "PBEsol": 0.8, "LDA": 0.9, "HSE06": 0.8, "methods_agree_on_the_sign": "yes"}, "the wurtzite phase's C33, in GPa": {"r²SCAN+rVV10": -3, "r²SCAN": -2, "PBEsol": -4, "LDA": -5, "HSE06": -3, "methods_agree_on_the_sign": "yes"}}, "r²SCAN+rVV10_structure_of_the_wurtzite_phase": {"cell_A": [[9.188, 0.0, 0.0], [0.0, 10.609, 0.0], [0.0, 0.0, 9.797]], "fractional_positions": {"Al": "0.0037 0.9991 0.0002; 0.1696 0.2420 0.0005; 0.9974 0.1658 0.2507; 0.1675 0.4138 0.2507; 0.0037 0.9991 0.5002; 0.1696 0.2420 0.5005; 0.9974 0.1658 0.7507; 0.1675 0.4138 0.7507; 0.0026 0.5008 0.0007; 0.1718 0.7553 0.0002; 0.9963 0.6676 0.2502; 0.1727 0.9195 0.2486; 0.0026 0.5008 0.5007; 0.1718 0.7553 0.5002; 0.9963 0.6676 0.7502; 0.1727 0.9195 0.7486; 0.4978 0.2452 0.0005; 0.3357 0.1592 0.2485; 0.5022 0.4214 0.2505; 0.4978 0.2452 0.5005; 0.3357 0.1592 0.7485; 0.5022 0.4214 0.7505; 0.3333 0.4988 0.0011; 0.5014 0.7521 0.9978; 0.3390 0.6661 0.2503; 0.4986 0.9146 0.2478; 0.3333 0.4988 0.5011; 0.5014 0.7521 0.4978; 0.3390 0.6661 0.7503; 0.4986 0.9146 0.7478; 0.6610 0.0006 0.0003; 0.8325 0.2529 0.0007; 0.6667 0.1678 0.2510; 0.8304 0.4247 0.2505; 0.6610 0.0006 0.5003; 0.8325 0.2529 0.5007; 0.6667 0.1678 0.7510; 0.8304 0.4247 0.7505; 0.6643 0.5075 0.9985; 0.8273 0.7471 0.9986; 0.8282 0.9114 0.2502; 0.6643 0.5075 0.4985; 0.8273 0.7471 0.4986; 0.8282 0.9114 0.7502", "B": "0.3347 0.9985 0.0009; 0.3347 0.9985 0.5009; 0.6653 0.6681 0.2509; 0.6653 0.6681 0.7509", "N": "0.9982 0.9960 0.1931; 0.1682 0.2455 0.1929; 0.9980 0.1661 0.4424; 0.1683 0.4116 0.4427; 0.9982 0.9960 0.6931; 0.1682 0.2455 0.6929; 0.9980 0.1661 0.9424; 0.1683 0.4116 0.9427; 0.0020 0.5005 0.1924; 0.1682 0.7512 0.1930; 0.0018 0.6706 0.4431; 0.1864 0.9271 0.4441; 0.0020 0.5005 0.6924; 0.1682 0.7512 0.6930; 0.0018 0.6706 0.9431; 0.1864 0.9271 0.9441; 0.3364 0.9967 0.1676; 0.4997 0.2521 0.1929; 0.3349 0.1452 0.4444; 0.5003 0.4146 0.4429; 0.3364 0.9967 0.6676; 0.4997 0.2521 0.6929; 0.3349 0.1452 0.9444; 0.5003 0.4146 0.9429; 0.3327 0.4997 0.1922; 0.5189 0.7421 0.1937; 0.3349 0.6662 0.4424; 0.4811 0.9246 0.4437; 0.3327 0.4997 0.6922; 0.5189 0.7421 0.6937; 0.3349 0.6662 0.9424; 0.4811 0.9246 0.9437; 0.6651 0.0004 0.1924; 0.8317 0.2551 0.1928; 0.6673 0.1670 0.4422; 0.8318 0.4212 0.4429; 0.6651 0.0004 0.6924; 0.8317 0.2551 0.6928; 0.6673 0.1670 0.9422; 0.8318 0.4212 0.9429; 0.6651 0.5215 0.1944; 0.8136 0.7396 0.1941; 0.6636 0.6699 0.4176; 0.8318 0.9155 0.4430; 0.6651 0.5215 0.6944; 0.8136 0.7396 0.6941; 0.6636 0.6699 0.9176; 0.8318 0.9155 0.9430"}}, "run_times": ["one phase's search with PET-MAD, and its r²SCAN+rVV10 relaxations in our DFT code, 2 runs (96 atoms): 114 to 241 s each on 8 vCPUs (AMD EPYC).", "r²SCAN+rVV10 relaxations and responses to fields and strains, for 1 phase, in our DFT code (96 atoms): 620 s on 16 vCPUs (AMD EPYC).", "the phases relaxed again in r²SCAN, in our DFT code, with steps from PET-MAD (96 atoms): 54 s on 8 vCPUs (AMD EPYC).", "r²SCAN relaxations and responses to fields and strains, for 1 phase, in our DFT code (96 atoms): 604 s on 16 vCPUs (AMD EPYC).", "the phases relaxed again in PBEsol, in our DFT code, with steps from PET-MAD (96 atoms): 43 s on 8 vCPUs (AMD EPYC).", "PBEsol relaxations and responses to fields and strains, for 1 phase, in our DFT code (96 atoms): 433 s on 16 vCPUs (AMD EPYC).", "the phases relaxed again in LDA, in our DFT code, with steps from PET-MAD (96 atoms): 41 s on 8 vCPUs (AMD EPYC).", "LDA relaxations and responses to fields and strains, for 1 phase, in our DFT code (96 atoms): 296 s on 16 vCPUs (AMD EPYC).", "HSE06 relaxations and responses to fields and strains, for 1 phase, in our DFT code (96 atoms): 125 s on one H200."]}